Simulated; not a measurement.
{"formula": "MgV2Pd8", "space_group": "C2/m", "property": "plasma frequency and Fermi velocity", "method": {"name": "r²SCAN", "program": "The DFT code and BoltzTraP2 26.3.1", "known_error": "In our tests on 28 metals, its plasma frequencies missed the measured ones by 13% in the median and were mostly too high, most of all in the magnets Fe and FeSn, at 1.7 and 2.6 times the measured."}, "notes": ["BoltzTraP2 interpolated the bands from 7730 irreducible k-points. The sums over the Fermi surface are at 300 K, without spin–orbit coupling. The plasma frequency is Drude's, unscreened. All electrons are taken to have one mean free path λ, which isn't calculated. Correlations that make electrons heavier are left out.", "These are the figures of the magnetic order that is given, and can change much with that order.", "The remaining notes are on the crystal's structure and ground state.", "A non-collinear magnetic order, of which none was calculated, may be lower.", "r²SCAN can give a metal moments that are too large, or that the real one lacks, and can choose the wrong order."], "values": {"plasma_frequency_eV": 2.2, "rms_fermi_velocity_1e5_m_per_s": 1.91, "resistivity_times_mean_free_path_1e-16_ohm_m2": 21.5, "lowest_plasma_frequency_eV": 2.09, "highest_plasma_frequency_eV": 2.33, "resistivity_times_mean_free_path_along_best_axis_1e-16_ohm_m2": 18.9, "resistivity_times_mean_free_path_along_worst_axis_1e-16_ohm_m2": 23.9}, "structure": {"cell": {"a": 13.942, "b": 3.939, "c": 6.181, "beta": 105.68}, "sites": [["Mg", "2a", 0, 0, 0], ["V", "4i", 0.2744, 0, 0.3512], ["Pd", "4i", 0.0991, 0, 0.4626], ["Pd", "4i", 0.1815, 0, 0.9182], ["Pd", "4i", 0.356, 0, 0.801], ["Pd", "4i", 0.4542, 0, 0.2744]], "relaxed_in": "r²SCAN", "starting_structure": "a calculated one from the Alexandria database"}, "ground_state": {"method": "r²SCAN", "program": "dft", "energy_above_hull_meV_per_atom": 40, "magnetic_order": "antiferromagnetic"}, "notes_on_the_results": {"notes": ["The plasma frequency is 2.33 eV along b, 2.18 at 10° from [101] and 2.09 at 20° from c, with a root mean square of 2.20. On their own k-mesh, these sums have 0.76 states per eV and atom at the Fermi level.", "The resistivity times λ is 18.9 × 10⁻¹⁶ Ω m² along b, 22.3 normal to the bc plane and 23.9 along c, with a harmonic mean of 21.5."]}, "run_times": {"this_property": ["r²SCAN single point with band energies, 57 runs (22 atoms, 320 k-points, spin-polarised): from 80 s (bands at 128 k-points) to 8.6 min (bands at 250 k-points) on 16 vCPUs, summing to 3.1 h.", "BoltzTraP2, band interpolation and Boltzmann transport, 4 runs (22 atoms): from 4 s (22 bands, 128 irreducible k-points) to 40 s (24 bands, 2,722 irreducible k-points) on 4 vCPUs, summing to 64 s.", "BoltzTraP2, band interpolation and Boltzmann transport (22 atoms, 24 bands, 7,730 irreducible k-points): 2.5 min on 32 vCPUs (Intel Xeon).", "Together these used 50 vCPU-hours."]}}